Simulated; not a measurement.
{"formula": "Sb2Se3", "space_group": "Pnma", "property": "point defect", "of": {"defect": "Co on Sb's site", "site": ["Sb", "4c", 0.0339, 0.25, 0.2383]}, "method": {"name": "r²SCAN+rVV10 supercell at one k-point, searched from several starting structures in PBEsol, corrected for its size, and set against HSE06's band edges", "program": "VASP 6.6.1, with our DFT code for the band edges and the permittivity, and pydefect 0.10.1 for the correction", "known_error": "Twenty-nine levels of Ti to Cu, nearly all in tetrahedral semiconductors, were 0.2 eV from measured ones on average, but both in gaps of over 3.5 eV were 0.8 too high; formation energies were 0.5 eV off for Schottky and Frenkel pairs, nearly all in halides, and a like calculation of neutral oxygen vacancies was 0.8 eV off."}, "notes": ["Charges from +2 to −4 were calculated, in a supercell of 60 atoms whose images lie 11.5 Å apart. There, at one mean-value k-point, away from Γ, VASP relaxed 42 defect structures with PBEsol, and then, with r²SCAN+rVV10, the best at each charge that the defect held. A relaxation stops, often at its first step in the second functional, once it is predicted to gain under 4 meV more in the first or 8 meV in the second, and that gain is counted. One that runs out of steps may have up to 50 meV left. The size correction (after Kumagai and Oba) uses a static permittivity of 11.5 to 16.3 by axis. Of two sites it is on the one that is lowest at a charge of 0, by 0.04 eV in PBEsol. Its other charges were started only there, and on another site its levels may differ.", "An electron that might trap itself beside it wasn't sought. Only the nearest neighbours are listed, so longer bonds may be left out.", "The remaining notes are on the crystal's structure and ground state.", "A crystal with this formula and space group has been made, but this one began from another, predicted structure, and needn't have the same arrangement of atoms.", "Without spin–orbit coupling, a narrow gap in r²SCAN+rVV10 of a compound of Sb, Te, Hg or Tl can be too wide as well as too narrow."], "caution": "Some of these results are doubtful; see the notes after them.", "structure": {"cell": {"a": 12.557, "b": 3.818, "c": 12.446}, "sites": [["Sb", "4c", 0.0339, 0.25, 0.2383], ["Sb", "4c", 0.2453, 0.25, 0.442], ["Se", "4c", 0.1109, 0.25, 0.961], ["Se", "4c", 0.2403, 0.25, 0.2336], ["Se", "4c", 0.485, 0.25, 0.8837]], "relaxed_in": "r²SCAN+rVV10", "starting_structure": "a calculated one from the Alexandria database"}, "values": {"stable_charges": null, "transition_levels": null, "formation_energy_with_fermi_level_at_valence_band_top_eV": null, "formation_energy_with_fermi_level_in_mid_gap_eV": null}, "ground_state": {"method": "r²SCAN+rVV10", "program": "our DFT code", "energy_above_hull_meV_per_atom": 67, "magnetic_order": "none"}, "notes_on_the_results": {"notes": ["The perfect crystal gains by a distortion that a defect or a carrier set off in another calculation, so it is probably unstable at 0 K, and these numbers are for the undistorted form.", "The band edges are HSE06's, by our DFT code, 0.9 eV apart. Aligned by the mean electrostatic potential, HSE06's valence-band top lies 0.15 eV below r²SCAN+rVV10's, and its conduction-band bottom 0.17 eV above r²SCAN+rVV10's, whose gap is 0.56 eV with the supercell's settings. These values leave out spin–orbit coupling, which narrows the ground state's gap by 0.07 eV. Unless it is said below, a deep level stays put while those edges move, so its depth changes by that edge's shift.", "The defect's levels aren't settled, since at a charge of +2 and −4 the whole cell rearranged. Started from the same rearrangement, the perfect supercell gains nothing that matters in PBEsol, so the rearrangement is the defect's own, and reaches too far for this cell.", "The study goes on without counting those runs of the defect, so none of the numbers below is settled. That leaves no calculated state at a charge of +2, though one there may be stable. It may lie far lower, so any formation energy below may be far too high, and any charge beyond those that were calculated is a guess. As the Fermi level rises through the gap, the defect's charge goes from 0 to −1. (0/−1) lies 0.09 eV above the valence-band top and 0.80 eV below the conduction-band bottom.", "At a charge of 0, with two unpaired electrons and 84% of the atoms' spin on one Co, it has 5 Se at 2.30 to 2.71 Å, where Sb had 3 Se at 2.59 to 2.64 Å, and lies 0.9 Å off the site, and one Se atom has moved 1.0 Å towards the defect's site. At a charge of −1, with three unpaired electrons and 87% of the atoms' spin on one Co, it has 3 Se at 2.32 to 2.47 Å, where Sb had 3 Se at 2.59 to 2.64 Å, and lies 0.6 Å off the site.", "Formation energy, not settled: 1.62 eV with the Fermi level in mid-gap (1.98 eV at the valence-band top and 1.18 eV at the conduction-band bottom), under the conditions of growth that favour the defect most, with chemical potentials, counted from the elements at 0 K, of −0.57 eV for Co and −0.20 eV for Sb, in equilibrium with solid SbSe₂ (structure by analogy) and solid CoSe₂ from the Materials Project. These energies put the crystal 17 meV per atom above its competing phases of other formulas, which is within the functional's error, so it is taken as level with them, which narrows the chemical potentials' range or fixes them.", "At a charge of +2, 0, −2, −3 and −4 at least one starting structure didn't settle, or rearranged the whole cell, and is left out. Where Co has a partly filled d or f shell, its levels are less sure, since r²SCAN misplaces such a shell. The spin isn't settled, since with four unpaired electrons the charge of 0 lies only about 0.15 eV higher than with two.", "These further numbers aren't settled. States at a charge of +2 and −4 aren't counted, since the whole cell rearranged. If they are counted, then by r²SCAN+rVV10's own states, at +2, +1, 0, −1, −2, −3 and −4, the uncounted state at a charge of +2 misses being stable by 0.33 eV, and the uncounted state at a charge of −4 misses being stable by 1.96 eV.", "The remaining notes are on the crystal's structure and ground state.", "The crystal lies 67 meV per atom above another structure of this formula, a measured one (COD 1537807) in space group Pnma too but with its atoms arranged differently."]}, "run_times": {"this_property": ["Our DFT code, r²SCAN single point (20 atoms, 20 k-points): 20 s on 4 vCPUs (AMD EPYC).", "Our DFT code, r²SCAN single point (20 atoms, 90 k-points): 13 s on 16 vCPUs (AMD EPYC).", "Our DFT code, r²SCAN single point with band energies (20 atoms, 40 k-points, bands at 74 k-points): 32 s on 16 vCPUs (AMD EPYC).", "Our DFT code, r²SCAN single point with band energies, 2 runs (20 atoms, bands at 4 k-points): 17 s (32 k-points) and 30 s (40 k-points) on 4 vCPUs (AMD EPYC).", "Our DFT code, HSE06 single point with band energies (20 atoms, 32 k-points, bands at 1 k-point): 3.0 min on 32 vCPUs (AMD EPYC).", "Our DFT code, r²SCAN DFPT Γ-point phonons, permittivity and Born charges with their ground state (20 atoms, 90 k-points, further k-points of its own for the field's response): 4.6 min on 16 vCPUs (Intel Xeon).", "pydefect, finite-size charge corrections, 52 runs: 2 to 4 s each on 4 vCPUs, summing to 2.0 min.", "Its runs, timed or not, include those on the perfect crystal, and any on an element, but not those behind its hull of competing phases."]}}